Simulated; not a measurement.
{"material": "amorphous Si₉₅Al₅ oxynitride with 33% N", "nominal_atomic_percent": {"Al": 1.86, "N": 20.76, "O": 42.14, "Si": 35.25}, "how_its_cells_were_made": "The learned potential PET-MAD-S 1.6 cooled 6 melts of about 98 atoms (starting temperature 3700 to 4300 K) at 82 to 96 K/ps, with its pressure corrected to DFT's, to 45% of their starting temperature, and then to 300 K in a few ps. VASP, in r²SCAN+rVV10 without spin, then relaxed each glass's atoms and volume at 0 K. Springs kept the hot anions from pairing. So fast a quench leaves more disorder than a real glass has, and the composition may really crystallise or unmix.", "cell": "Number 6 of 6. One cell's values scatter about the glass's.", "atoms_in_the_cell": {"Al": 2, "N": 20, "O": 41, "Si": 34}, "structure": {"method": "A learned potential's quench, last relaxed in r²SCAN+rVV10 by our DFT code.", "cubic_cell_side_angstrom": 10.734, "positions_angstrom": {"Al": [[1.48, 1.42, 9.55], [2.02, 8.31, 2.67]], "N": [[10.43, 4.54, 5.66], [6.87, 9.24, 0.73], [6.27, 3.02, 8.72], [3.62, 1.43, 2.4], [2.08, 4.4, 0.46], [3.71, 4.37, 2.72], [0.65, 10.11, 9.5], [1.92, 1.05, 7.61], [2.24, 9.63, 1.41], [2.44, 3.16, 9.2], [10.71, 2.45, 10.13], [1.92, 9.07, 7.15], [10.03, 10.09, 7.4], [5.6, 5.1, 7.13], [3.83, 0.5, 5.22], [3.49, 7.26, 7.43], [1.06, 3.94, 3.16], [7.86, 3.13, 10.6], [5.62, 2.4, 3.4], [4.83, 3.19, 0.45]], "O": [[9.41, 6.58, 4.26], [9.85, 2.07, 6.44], [3.0, 4.74, 7.22], [9.71, 2.95, 1.82], [8.82, 3.78, 7.95], [6.96, 7.36, 4.99], [4.16, 5.29, 9.47], [5.04, 8.85, 5.78], [4.71, 6.52, 4.22], [6.39, 7.5, 7.61], [8.75, 0.77, 0.75], [1.88, 3.05, 5.81], [1.2, 6.63, 8.47], [2.32, 5.47, 4.87], [8.27, 2.86, 4.29], [6.3, 0.88, 10.54], [8.53, 0.42, 5.11], [9.85, 9.0, 5.03], [8.56, 8.62, 2.82], [8.34, 10.13, 9.43], [6.68, 4.83, 4.05], [2.72, 0.89, 10.62], [10.61, 5.29, 10.07], [8.5, 6.13, 6.74], [1.08, 1.37, 1.85], [3.13, 8.88, 9.63], [9.75, 7.88, 9.28], [0.65, 3.78, 7.95], [7.44, 5.53, 9.09], [0.43, 7.01, 6.15], [6.56, 6.98, 2.43], [4.22, 10.32, 7.74], [2.98, 8.71, 4.08], [2.47, 6.43, 2.53], [1.06, 7.69, 0.09], [4.08, 2.41, 7.19], [5.18, 10.19, 3.5], [10.6, 1.73, 4.03], [6.33, 2.84, 5.93], [7.6, 9.38, 6.53], [0.36, 8.07, 2.91]], "Si": [[1.81, 9.16, 10.56], [6.48, 8.32, 6.21], [3.42, 8.91, 8.03], [0.22, 6.85, 9.71], [6.71, 3.24, 4.4], [2.47, 0.6, 1.44], [9.83, 6.12, 5.75], [0.27, 2.48, 2.66], [9.02, 9.93, 6.04], [9.76, 9.51, 9.02], [4.11, 5.72, 7.86], [4.62, 1.0, 3.71], [2.13, 4.75, 2.06], [6.29, 6.37, 3.92], [3.52, 0.82, 6.89], [7.73, 3.92, 9.12], [4.16, 9.59, 4.66], [10.08, 3.55, 7.01], [9.29, 2.28, 0.39], [6.21, 2.47, 10.35], [4.47, 2.93, 2.16], [1.23, 4.22, 4.87], [5.54, 3.34, 7.24], [1.7, 7.37, 7.12], [3.53, 4.0, 10.27], [7.55, 10.59, 0.06], [7.06, 6.03, 7.59], [2.28, 3.29, 7.44], [3.45, 5.71, 3.74], [0.96, 10.34, 7.69], [0.86, 3.91, 9.9], [9.29, 1.81, 4.94], [9.77, 8.07, 3.73], [7.28, 8.33, 1.94]]}}, "density": {"method": "The volume that VASP's r²SCAN+rVV10 gave after the learned potential's quench.", "known_error": "It was 4% from the measured density (root mean square) in 45 oxide glasses and dense films.", "g_per_cm3": 2.61}, "thermal_conductivity": {"method": "Calculated by the harmonic theory of Allen and Feldman, in r²SCAN+rVV10 without spin, by our plane-wave PAW DFT code. That relaxed the cell's atoms again at its volume, to 0.003 eV/Å, and found its force constants by perturbation theory, at 500 eV and Γ. They were interpolated to 4×4×4 wavevectors, with the long-ranged forces of the Born charges. A mode's diffusivity sums its couplings to the others by the heat flux, and we gave that sum's delta function a Gaussian's standard deviation of 1.7 meV, which is four spacings of the lower half of the modes. The modes have Bose–Einstein statistics, and the structure is frozen at every temperature. Anharmonicity, the long free paths of sound waves, any electrons' heat and a film's interfaces are left out.", "known_error": "It usually reads low, and it failed its check on films. For about 55 bulk oxide glasses at room temperature, it gave a median 0.8 of the measured value, and 0.65 to 1.1 for eight in ten. About a quarter of those were measured as diffusivities, which we multiplied by our own heat capacities. For 19 oxide and nitride films the median was 0.8 too, but that range was 0.5 to 1.6, and it predicted the changes between one laboratory's films no better than assuming none. In–Zn and In–Ga–Zn oxides read 0.45 to 0.75, and no oxide of Hf or Zr could be checked. Other temperatures are nearly unchecked, and the cold values can be much lower still, as Si₃N₄'s was at 100 K.", "cautions": ["Some of these results are doubtful; see the notes after them."], "at_300_k_w_per_m_k": 1.04, "along_x_y_and_z_at_300_k_w_per_m_k": [1.03, 1.13, 0.96], "by_temperature_w_per_m_k": {"100 K": 0.433, "150 K": 0.654, "200 K": 0.82, "250 K": 0.944, "300 K": 1.04, "400 K": 1.17, "500 K": 1.25, "600 K": 1.3}, "notes_on_the_results": {"cautions": ["In this cell, some interpolated modes away from Γ are imaginary, and are left out."]}}, "dielectric_response": {"method": "Perturbation theory in r²SCAN+rVV10 by our DFT code, on a shifted 2×2×2 mesh, with the ions' part from the harmonic modes at Γ. One soft mode can dominate that part in a cell.", "known_error": "These weren't themselves checked against measurements. In 356 oxide cells both constants were a median 2% above those of a method in VASP, whose static constant erred by about 25% against measured oxides. That one was 1.6 to 1.8 times too high for five of nine films with much La or Zr, and only 0.4 to 0.6 of the four highest measured constants, those of Nb₂O₅, SrTa₂O₆, LaLuO₃ and a bismuth borate.", "electronic_dielectric_constant": 2.79, "static_dielectric_constant": 5.69, "mean_born_charges_e": {"Al": 2.78, "N": -2.1, "O": -1.76, "Si": 3.2}}, "run_times": ["r²SCAN+rVV10 relaxation, perturbation theory with a field and Allen–Feldman sums in our DFT code (97 atoms): 331 s on 16 vCPUs (AMD EPYC)."]}